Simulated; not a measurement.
{"formula": "Ba2MgTeO6", "space_group": "Fm-3m", "property": "elastic stiffness", "method": {"name": "r²SCAN, from the stresses under strains of about 1% with the atoms relaxed, at 0 K", "program": "dft", "known_error": "In our tests of r²SCAN on semiconductors and insulators without moments, the bulk modulus was typically 6% from the measured one (167 crystals), and the shear modulus 4%, mostly too high (57)."}, "notes": ["The constants are the independent ones, in Voigt's notation.", "The first three moduli are a polycrystal's, as Hill's means of Reuss's and Voigt's bounds, and they give the sound speeds and the Debye temperature. The hydrostatic bulk modulus is a single crystal's, in the limit of zero pressure. The minimum conductivity is Cahill's estimate of what vibrations alone would carry in the same solid fully disordered, at high temperature, and isn't the crystal's.", "An elastically stable crystal can still have unstable vibrations.", "The values leave out spin–orbit coupling.", "The remaining notes are on the crystal's structure and ground state.", "The gap in r²SCAN is typically 20 to 30% too narrow, by our tests."], "structure": {"cell": {"a": 8.138}, "sites": [["Ba", "8c", 0.25, 0.25, 0.25], ["Mg", "4a", 0, 0, 0], ["Te", "4b", 0.5, 0.5, 0.5], ["O", "24e", 0.2617, 0, 0]], "relaxed_in": "r²SCAN", "starting_structure": "a calculated one from the Materials Cloud three-dimensional crystals database, as copied in the data set Massive Atomic Diversity"}, "values": {"bulk_modulus_GPa": 126, "shear_modulus_GPa": 79.7, "young_modulus_GPa": 198, "poisson_ratio": 0.24, "elastically_stable": true, "elastic_constants_GPa": {"C11": 199, "C12": 89.4, "C44": 102}, "density_g_per_cm3": 6.44, "hydrostatic_bulk_modulus_GPa": 126, "bulk_modulus_bounds_GPa": [126, 126], "shear_modulus_bounds_GPa": [76.1, 83.3], "universal_anisotropy_index": 0.48, "bulk_over_shear_modulus": 1.58, "young_moduli_along_x_y_z_GPa": [144, 144, 144], "linear_compressibilities_along_x_y_z_per_TPa": [2.64, 2.64, 2.64], "longitudinal_sound_speed_km_per_s": 6.01, "transverse_sound_speed_km_per_s": 3.52, "mean_sound_speed_km_per_s": 3.9, "debye_temperature_K": 488, "minimum_lattice_thermal_conductivity_W_per_m_K": 1.3}, "ground_state": {"method": "r²SCAN", "program": "dft", "energy_above_hull_meV_per_atom": 0, "magnetic_order": "none"}, "run_times": {"this_property": ["r²SCAN relaxation in a fixed cell for the elastic constants, 2 runs (10 atoms, 5×5×5 k-mesh): 36 s (4 steps) and 53 s (6 steps) on 4 vCPUs (AMD EPYC)."]}}